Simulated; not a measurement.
{"series": "Co(CH3NC(CH3)NCH2)* → Co* + CH3NC(CH3)NCH2*, on the clean faces of conductors", "what_changes": "the face", "about": "These values are gathered from the members' own records, and the series may have further members that aren't given here. A pair of members is compared in the methods that have both. The methods disagree on it if two put it in opposite orders, each by more than any stated margin, and it's otherwise too close to tell if one is within that margin. Signs are counted likewise. A percentage is null where the mean size is within the margin. Agreement between methods doesn't show that they're right.", "quantities": [{"quantity": "the reaction's energy, in eV", "methods_and_checks": ["Plane-wave PAW DFT. rev-vdW-DF2 made the structures and vibrations, from starts that learned potentials proposed, and r²SCAN+rVV10, optB88-vdW and RPBE are single points on those structures. optB88-vdW is close kin to rev-vdW-DF2, so their agreement shows little, and RPBE has no dispersion, so it binds large fragments too weakly. A star marks what is adsorbed. Each fragment is alone in its cell on a clean face, where a film that grows is crowded and rough. Energies are electronic, with no zero-point energy unless they say so. Against 9 binding energies of H, O and small molecules on Ru, Rh and Ir, derived from measurements, the mean absolute error was 0.33 eV (29% of the mean size) in rev-vdW-DF2, 0.49 (43%) in r²SCAN+rVV10, 0.33 (29%) in optB88-vdW and 0.29 (25%) in RPBE. In rev-vdW-DF2, all of them were too strong. RPBE's error is mostly that of NH₃ and two alkanes, which it binds too weakly or not at all. In rev-vdW-DF2, 7 differences between them of over 0.2 eV (0.61 on average) were 25% off, and 100% had the right sign. So rev-vdW-DF2 missed our pass mark (0.2 eV and 25%, with differences under 50% off and 85% right in sign). Trends between faces are barely tested. No measured case had a halogen, a precursor or a large ligand, or was on Mo or a compound. In all 26 whole reactions that were checked against tabulated enthalpies (of metal halides, carbonyls and RuO₄), all four methods put the way from the gaseous precursor to the film too far uphill, by a mean 1.6 to 1.9 eV a molecule (47% to 57% of the mean size). Their spread doesn't show this error, and how it's shared among the steps is unknown."], "members": [{"member": "Co(0001)", "rev-vdW-DF2": 0.27, "r²SCAN+rVV10": 0.47, "optB88-vdW": 0.23, "RPBE": 0.51}, {"member": "CoAl(110)", "note": "Co(CH3NC(CH3)NCH2)* has a moment, but r²SCAN+rVV10 would make the whole slab a magnet. So that method ran without spin, and its energy includes rev-vdW-DF2's change with spin, of -0.28 eV. Co(CH3NC(CH3)NCH2)* had the program's warning on its electronic state: lower energy magnetic state. Co* has a moment, but r²SCAN+rVV10 would make the whole slab a magnet. So that method ran without spin, and its energy includes rev-vdW-DF2's change with spin, of -0.68 eV. Co* has a moment in RPBE that differs from rev-vdW-DF2's by over 2 μB, so that energy may include the slab's own magnetism. Co* had the program's warning on its electronic state: unconfirmed state.", "rev-vdW-DF2": 0.04, "optB88-vdW": 0.0, "RPBE": 0.35}, {"member": "CoSi(100)", "note": "Co* has a moment, but r²SCAN+rVV10 would make the whole slab a magnet. So that method ran without spin, and its energy includes rev-vdW-DF2's change with spin, of -0.08 eV.", "rev-vdW-DF2": 0.2, "r²SCAN+rVV10": 0.4, "optB88-vdW": 0.17, "RPBE": 0.13}, {"member": "CoSi₂(110)", "rev-vdW-DF2": -0.69, "r²SCAN+rVV10": -0.72, "optB88-vdW": -0.71, "RPBE": -0.81}]}, {"quantity": "the barrier, as the rise from the reactants to the highest of them, the top and the products, in eV", "methods_and_checks": ["Plane-wave PAW DFT. rev-vdW-DF2 made the structures and vibrations, from starts that learned potentials proposed, and r²SCAN+rVV10, optB88-vdW and RPBE are single points on those structures. optB88-vdW is close kin to rev-vdW-DF2, so their agreement shows little, and RPBE has no dispersion, so it binds large fragments too weakly. A star marks what is adsorbed. Each fragment is alone in its cell on a clean face, where a film that grows is crowded and rough. Energies are electronic, with no zero-point energy unless they say so. Against 15 barriers of small molecules on Ru, Rh, Ir and NiAl, derived from measurements (three are those of functionals that match molecular beams, one of them RPBE), the mean absolute error was 0.41 eV (46% of the mean size) in rev-vdW-DF2, 0.50 (55%) in r²SCAN+rVV10, 0.35 (39%) in optB88-vdW and 0.16 (18%) in RPBE. On average rev-vdW-DF2 put the 7 from the gas 0.56 eV (77%) too low, the 5 splittings on the surface 0.29 eV (31%) too low and the 3 recombinations 0.28 eV (22%) too high. In rev-vdW-DF2, 29 differences between them of over 0.2 eV (0.87 on average) were 58% off, and 86% had the right sign. So rev-vdW-DF2 missed our pass mark (0.2 eV and 25%, with differences under 50% off and 85% right in sign). RPBE met it. Trends between faces are barely tested. No measured case had a halogen, a precursor or a large ligand, or was on Mo or a silicide. In all 26 whole reactions that were checked against tabulated enthalpies (of metal halides, carbonyls and RuO₄), all four methods put the way from the gaseous precursor to the film too far uphill, by a mean 1.6 to 1.9 eV a molecule (47% to 57% of the mean size). Their spread doesn't show this error, and how it's shared among the steps is unknown."], "members": [{"member": "Co(0001)", "rev-vdW-DF2": 0.54, "r²SCAN+rVV10": 0.68, "optB88-vdW": 0.51, "RPBE": 0.88}, {"member": "CoAl(110)", "note": "Co(CH3NC(CH3)NCH2)* has a moment, but r²SCAN+rVV10 would make the whole slab a magnet. So that method ran without spin, and its energy includes rev-vdW-DF2's change with spin, of -0.28 eV. Co(CH3NC(CH3)NCH2)* had the program's warning on its electronic state: lower energy magnetic state. Co* has a moment, but r²SCAN+rVV10 would make the whole slab a magnet. So that method ran without spin, and its energy includes rev-vdW-DF2's change with spin, of -0.68 eV. Co* has a moment in RPBE that differs from rev-vdW-DF2's by over 2 μB, so that energy may include the slab's own magnetism. Co* had the program's warning on its electronic state: unconfirmed state. The top has a moment, but r²SCAN+rVV10 would make the whole slab a magnet. So that method ran without spin, and its energy includes rev-vdW-DF2's change with spin, of -0.67 eV. The top had the program's warning on its electronic state: unconfirmed state. ", "rev-vdW-DF2": 0.72, "optB88-vdW": 0.62, "RPBE": 0.91}, {"member": "CoSi(100)", "note": "Co* has a moment, but r²SCAN+rVV10 would make the whole slab a magnet. So that method ran without spin, and its energy includes rev-vdW-DF2's change with spin, of -0.08 eV. The top has a moment, but r²SCAN+rVV10 would make the whole slab a magnet. So that method ran without spin, and its energy includes rev-vdW-DF2's change with spin, of -0.09 eV.", "rev-vdW-DF2": 0.75, "r²SCAN+rVV10": 0.95, "optB88-vdW": 0.72, "RPBE": 0.73}, {"member": "CoSi₂(110)", "rev-vdW-DF2": 0.28, "r²SCAN+rVV10": 0.27, "optB88-vdW": 0.34, "RPBE": 0.23}]}]}